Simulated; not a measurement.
{"step": "CH3CHCH* → CH3CCH* + H*", "face": "hexagonal MoSi₂(10-11)", "about": "Part of a network of reactions for the thermal atomic layer deposition of MoSi2 on itself. The slab was cut from the crystal at rev-vdW-DF2's lattice (a = 4.612, c = 6.600 Å), and is 6.8 Å thick, with its lowest 45% of atoms held and Si outermost. In rev-vdW-DF2 it had the lowest surface energy, by only 0.7%, of 24 endings of 6 low-index faces that aren't polar, each in its smallest cell, at chemical potentials midway between those of the film's equilibria with its two neighbouring solids. In rev-vdW-DF2's tests of this slab with Cl, CO and an adatom, a finer k-mesh than the energies' moved an energy of adsorption by up to 0.02 eV (1.5%), a wider cell (where the site was the same) by 0.02 eV (1.3%), and more held layers by 0.03 eV (2.0%), where the percentages are of those energies' mean size. The solid MoSi2 of a cycle's reactions is the usual form, against which this one's static energy is +0.028 eV an atom in rev-vdW-DF2. The film is taken to be this form of the crystal, though it may grow in another, or be amorphous.", "method": "Plane-wave PAW DFT in our DFT code. rev-vdW-DF2 made the structures and vibrations, from starts that learned potentials proposed, and r²SCAN+rVV10, optB88-vdW and RPBE are single points on those structures. optB88-vdW is close kin to rev-vdW-DF2, so their agreement shows little, and RPBE has no dispersion, so it binds large fragments too weakly. A star marks what is adsorbed. Each fragment is alone in its cell on a clean face, where a film that grows is crowded and rough. Energies are electronic, with no zero-point energy unless they say so. The slab is Mo18Si42, with its lowest 27 atoms held, in a cell of 1.07 nm² by 22.5 Å, with a dipole correction. Its k-mesh is 2×2 shifted for structures and 3×3 for energies, which are extrapolated from a Gaussian smearing of 0.2 eV. Each energy had a search for lower electronic states. rev-vdW-DF2's also tested for a magnet, and the other methods have spin only where it found one. Wavenumbers are with the slab held still, so by the reduced mass the stretch of a bond to one of its atoms is too low, by up to about half where that atom is much the lighter. Reactants and products are each at their lowest found, and apart, from runs that aren't among those timed here. Atoms count as bonded within 1.22 times the sum of their covalent radii plus 0.1 Å, and hollows of different stacking aren't told apart.", "search": "The learned potential PET-MAD began 18 scans and 40 guesses with the bonds half made, and refined the lowest, which it also tried at 24 other places. Another learned potential climbed from 32 copies of the lowest tops. DFT tried 3 of the lowest paths, and a lower one may exist. Moves between sites and conformers are taken to be faster than the step. One calculator jumped between all these structures, which is the likely cause of any warning on its trajectory's energy.", "known_errors": ["Against 15 barriers of small molecules on Ru, Rh, Ir and NiAl, derived from measurements (three are those of functionals that match molecular beams, one of them RPBE), the mean absolute error was 0.41 eV (46% of the mean size) in rev-vdW-DF2, 0.50 (55%) in r²SCAN+rVV10, 0.35 (39%) in optB88-vdW and 0.16 (18%) in RPBE. On average rev-vdW-DF2 put the 7 from the gas 0.56 eV (77%) too low, the 5 splittings on the surface 0.29 eV (31%) too low and the 3 recombinations 0.28 eV (22%) too high. In rev-vdW-DF2, 29 differences between them of over 0.2 eV (0.87 on average) were 58% off, and 86% had the right sign. So rev-vdW-DF2 missed our pass mark (0.2 eV and 25%, with differences under 50% off and 85% right in sign). RPBE met it. Trends between faces are barely tested. No measured case had a halogen, a precursor or a large ligand, or was on Mo or a silicide.", "A random 162 steps were searched again on PET-MAD alone, about three times as hard and from another seed. In rev-vdW-DF2 its top was over 0.1 eV lower (about 14% of a typical barrier) in 24, and that much higher in 11. Only 10 of the lower ones were converged saddles that lead to the products, and those were at most 0.5 eV lower.", "As a test of the program alone, VASP made r²SCAN+rVV10 single points on the same structures for 1099 steps of smaller fragments without spin. Its barriers differed from our DFT code's by a mean 0.004 eV (0.6% of their mean size), and by at most 0.03."], "outcome": "The top is a saddle that was converged on DFT's forces, with a negative curvature along its mode. DFT relaxations from its two sides gave the structures before and after it. Those could stop at 0.05 eV/Å, so either may be a shelf and no true minimum.", "top_above_the_reactants_eV": {"rev-vdW-DF2": 0.72, "r²SCAN+rVV10": 0.82, "optB88-vdW": 0.8, "RPBE": 0.88, "range": "0.16 eV, 20% of their mean size (0.10 eV without RPBE)"}, "reaction_energy_eV": {"rev-vdW-DF2": -0.2, "r²SCAN+rVV10": -0.28, "optB88-vdW": -0.19, "RPBE": -0.1, "range": "0.18 eV, 94% of their mean size (0.09 eV without RPBE)", "signs": "agree"}, "rates": {"about": "By transition-state theory, at kT/h over the highest in free energy of the top and the two sides, with no tunnelling, diffusion or count of equivalent paths. Where two fragments meet, a constant is per site, and is to be multiplied by both coverages. The adsorbate's atoms vibrate harmonically on a rigid slab, with imaginary modes and those under 50 cm⁻¹ raised to that, which understates the entropy of what is loosely bound.", "°C": [200, 300, 400], "forward": {"rev-vdW-DF2_zero_point_change_to_the_top_eV": -0.17, "rev-vdW-DF2_prefactor_over_the_top_at_300_°C_per_s": "2.5e+12", "log10_rate_constant_per_s": {"rev-vdW-DF2": [6.5, 7.6, 8.3], "r²SCAN+rVV10": [5.4, 6.7, 7.6], "optB88-vdW": [5.7, 6.9, 7.7], "RPBE": [4.8, 6.1, 7.1], "range": [1.7, 1.5, 1.2], "range_without_RPBE": [1.1, 0.9, 0.7]}}, "backward": {"rev-vdW-DF2_zero_point_change_to_the_top_eV": -0.06, "rev-vdW-DF2_prefactor_over_the_top_at_300_°C_per_s": "7.6e+12", "log10_rate_constant_per_s": {"rev-vdW-DF2": [3.6, 5.2, 6.4], "r²SCAN+rVV10": [1.7, 3.7, 5.1], "optB88-vdW": [2.9, 4.7, 5.9], "RPBE": [3.0, 4.8, 6.0], "range": [1.9, 1.5, 1.3], "range_without_RPBE": [1.9, 1.5, 1.3]}}}, "in_rev-vdW-DF2": {"apart": {"CH3CHCH*": "C to 1 Mo and 1 Si; C to 1 Mo", "CH3CCH*": "C to 1 Mo and 1 Si (×2)", "H*": "H to 1 Mo and 1 Si"}, "along_the_path": {"before": {"eV_against_the_top_on_the_structures_mesh": -0.57, "parting_C3–H4_Å": 1.15, "bonded": "C to 1 Mo and 1 Si; C to 1 Si; H to 1 Mo"}, "top": {"eV_against_the_top_on_the_structures_mesh": 0.0, "parting_C3–H4_Å": 1.67, "bonded": "C to 1 Mo and 1 Si (×2); H to 1 Mo"}, "after": {"eV_against_the_top_on_the_structures_mesh": -0.42, "parting_C3–H4_Å": 2.55, "bonded": "C to 1 Mo and 1 Si (×2); H to 1 Mo and 1 Si"}}, "at_the_top": {"bonds_to_the_slab_Å": {"C1–Si(s)": [1.88], "C1–Mo(s)": [2.41], "C3–Si(s)": [1.96], "C3–Mo(s)": [2.45], "H4–Mo(s)": [1.77]}, "own_bonds_Å": {"C1–H2": 1.1, "C1–C3": 1.5, "C3–C5": 1.53, "C5–H6": 1.1, "C5–H7": 1.1, "C5–H8": 1.1}, "bader_charge_e": -1.73, "bader_charges_e": {"C1": -0.89, "H2": 0.03, "C3": -0.74, "H4": -0.18, "C5": 0.03, "H6": 0.01, "H7": 0.01, "H8": -0.0}, "work_function_eV": {"clean": 5.07, "with_it": 4.69}, "d_band_centre_of_the_bonded_atoms_when_clean_eV": -0.19, "largest_move_of_a_slab_atom_Å": 0.31, "wavenumbers_cm-1": "860i 173 181 254 271 347 427 490 584 675 800 869 998 1025 1087 1164 1352 1424 1432 1719 2905 2958 2967 3006", "structure_Å": "C1 0.00 0.00 0.45; H2 0.63 -0.36 1.27; C3 -0.69 1.30 0.73; H4 0.58 2.34 0.40; C5 -0.62 1.76 2.19; H6 -1.07 2.75 2.32; H7 -1.15 1.04 2.84; H8 0.43 1.80 2.54; Mo(s) 1.18 -0.03 -1.65; Si(s) -1.03 -1.27 -0.47; Mo(s) -0.16 2.78 -1.15; Si(s) -2.51 1.28 0.03"}}, "run_times": ["a search for a fragment's poses with the learned potential PET-MAD (68 atoms): 410 s on 16 vCPUs (Intel Xeon).", "a search for a step's saddles with the learned potential PET-MAD (68 atoms): 1,095 s on 16 vCPUs (Intel Xeon).", "rev-vdW-DF2 search for a saddle and its ends in our DFT code, with the learned potential PET-MAD choosing the steps, 2 runs (68 atoms): 73 to 310 s each on 16 vCPUs (AMD EPYC).", "rev-vdW-DF2 relaxation of a slab in our DFT code (60 atoms): 35 s on 16 vCPUs (Intel Xeon).", "rev-vdW-DF2 single point on a slab in our DFT code, with a search for lower electronic states, 3 runs (60 to 68 atoms): 17 to 202 s each on 16 vCPUs (AMD EPYC).", "r²SCAN+rVV10 single point on a slab in our DFT code, with a search for lower electronic states, 2 runs (60 to 68 atoms): 61 to 158 s each on 16 vCPUs (AMD EPYC, Intel Xeon).", "optB88-vdW single point on a slab in our DFT code, with a search for lower electronic states, 2 runs (60 to 68 atoms): 56 to 101 s each on 16 vCPUs (Intel Xeon).", "RPBE single point on a slab in our DFT code, with a search for lower electronic states, 2 runs (60 to 68 atoms): 34 to 35 s each on 16 vCPUs (Intel Xeon).", "searches for saddles and their ends with a learned potential, and not DFT (68 atoms): 16 s on one shared H100.", "rev-vdW-DF2 force constants of an adsorbate by finite differences in our DFT code, 2 runs (68 atoms): 313 to 592 s each on 16 vCPUs (Intel Xeon)."]}